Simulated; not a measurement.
{"formula": "PdInGa", "space_group": "Pnma", "property": "relaxed structure and formation energy", "method": {"name": "r²SCAN", "program": "dft", "known_error": "On alloys and other crystals with few anions or none in our tests, it missed measured formation enthalpies by 0.05 eV per atom and volumes by 1.5% on average. Its competing phases and elements may have used any of our builds. Put on one zero, their energies agreed within 0.13 meV per atom in nine of ten, but about one magnetic run in fifty ended in another state."}, "notes": ["The hull is built from a list of measured and predicted phases of these elements, in the same method. Most of those were relaxed by a learned potential and then loosely by DFT, which in a few left the potential's cell as it was.", "In our tests the cohesive energies of 22 transition metals missed by 0.4 eV per atom on average, and a compound carries its elements' errors in proportion.", "The states at the Fermi level are averaged over about 0.1 eV.", "The formation energy is relative to fcc Pd (ferromagnetic in r²SCAN, unlike the real metal; the moments lower that metal by about 10 meV per Pd atom), tetragonal In and α-Ga.", "Our list of phases has no other structure of this formula, so none was compared."], "values": {"formation_energy_eV_per_atom": -0.428, "energy_above_hull_meV_per_atom": 49, "cohesive_energy_eV_per_atom": 3.54, "band_gap_eV": 0.0, "states_at_fermi_level_per_eV_per_atom": 0.32, "unenhanced_sommerfeld_coefficient_mJ_per_K2_per_mol_of_atoms": 0.76, "density_g_per_cm3": 9.03, "volume_Å3_per_atom": 17.83, "magnetic_order": "none", "dimensions_of_bonding": 3, "is_polar": false, "nearest_neighbours_Å": {"Pd–Ga": 2.59, "Pd–In": 2.8}, "neighbours": {"Pd": "4 Ga (1 at 2.59, 2 at 2.65 and 1 at 2.68 Å) and 5 In (2 at 2.80, 2 at 2.82 and 1 at 2.98 Å)", "In": "5 Pd (2 at 2.80, 2 at 2.82 and 1 at 2.98 Å), 6 Ga at 2.94 to 3.43 Å and 2 In at 3.35 Å", "Ga": "4 Pd (1 at 2.59, 2 at 2.65 and 1 at 2.68 Å), 2 Ga at 2.78 Å and 6 In at 2.94 to 3.43 Å"}, "shortest_distances_of_other_pairs_Å": {"Pd–Pd": 3.62}, "lowest_mixture_of_other_formulas": [{"formula": "Pd3In7", "space_group": "Im-3m", "share_of_atoms": 0.476, "formation_energy_eV_per_atom": -0.458, "structure_is_from": "the Materials Project"}, {"formula": "Pd2Ga3", "space_group": "P-3m1", "share_of_atoms": 0.333, "formation_energy_eV_per_atom": -0.538, "structure_is_by_analogy": true}, {"formula": "Pd3Ga7", "space_group": "Im-3m", "share_of_atoms": 0.191, "formation_energy_eV_per_atom": -0.418, "structure_is_from": "the Materials Project"}], "energy_above_that_mixture_meV_per_atom": 49}, "structure": {"cell": {"a": 6.455, "b": 3.895, "c": 8.509}, "sites": [["Pd", "4c", 0.2341, 0.25, 0.1538], ["In", "4c", 0.4497, 0.25, 0.8446], ["Ga", "4c", 0.3584, 0.25, 0.4541]], "relaxed_in": "r²SCAN", "before_relaxation": {"source": "a calculated one from the Alexandria database", "space_group": "Pnma", "cell": {"a": 6.417, "b": 4.012, "c": 8.586}, "sites": [["Pd", "4c", 0.2359, 0.25, 0.1536], ["In", "4c", 0.4481, 0.25, 0.8418], ["Ga", "4c", 0.3566, 0.25, 0.4555]]}}, "notes_on_the_results": {"notes": ["DFT reaches this structure both by itself and after a learned potential has taken the relaxation's first steps. No distortion of lower symmetry was looked for, except any that an order of spins or orbitals brings, so the crystal may be unstable against one.", "No lower state came from starting with parallel spins."]}, "run_times": {"relaxation_and_ground_state": ["The learned potential PET-MAD, first guess at the structure, which DFT may not use (12 atoms): 21 s on 4 vCPUs (Intel Xeon).", "r²SCAN single point, 8 runs (12 atoms): from 9 s (144 k-points, light settings) to 24 s (144 k-points, spin-polarised, light settings) on 4 vCPUs, summing to 2.2 min.", "r²SCAN single point, 2 runs (12 atoms, 432 k-points): 14 to 24 s each on 16 vCPUs.", "r²SCAN relaxation, 4 runs (12 atoms): from 13 s (168 k-points, 7 steps) to 29 s (432 k-points, 9 steps) on 16 vCPUs (AMD EPYC), summing to 79 s.", "r²SCAN relaxation (12 atoms, 80 k-points, 5 steps): 19 s on 4 vCPUs (AMD EPYC).", "r²SCAN single point with band energies (12 atoms, 216 k-points, bands at 180 k-points): 10 s on 16 vCPUs (AMD EPYC).", "Together these used 45 vCPU-minutes."]}}